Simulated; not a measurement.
{"formula": "Ni2IrZn", "space_group": "Cmmm", "property": "Mössbauer parameters", "of": {"nucleus": "193Ir"}, "method": {"name": "r²SCAN", "program": "dft", "known_error": "These runs use the DFT code's usual PAW data, as the ground state did."}, "notes": ["The hyperfine field rests on the calculated magnetic order, leaves out its orbital and dipolar parts, which can be as large, and isn't given as a value. It has hardly been tested at this nucleus, and may be several times off.", "Spin–orbit coupling is left out, which can move the gradients at and beside Ir. In our tests it moved some heavy elements' by next to nothing, and Bi's in Bi₂Se₃ by over half.", "The gradients are those of the magnetic state, whose order, uneven filling of the orbitals or slight distortion can give a site a gradient or an asymmetry that the structure's symmetry forbids."], "caution": "The crystal's structure or ground state is in some doubt; see the notes after the results.", "structure": {"cell": {"a": 5.166, "b": 7.145, "c": 2.617}, "sites": [["Ni", "4e", 0.25, 0.25, 0], ["Ir", "2c", 0.5, 0, 0.5], ["Zn", "2d", 0, 0, 0.5]], "relaxed_in": "r²SCAN", "starting_structure": "a calculated one from the Alexandria database"}, "values": {"sites": {"Ir": {"isomer_shift_mm_per_s": 0.71, "quadrupole_splitting_mm_per_s": 0.27, "Vzz_1e21_V_per_m2": 1.63, "asymmetry": 0.67, "Vzz_axis": "along c (towards a neighbouring Ir)", "contact_hyperfine_field_T": null}}}, "ground_state": {"method": "r²SCAN", "program": "dft", "energy_above_hull_meV_per_atom": 9, "magnetic_order": "antiferromagnetic", "kind_of_order_is_decided_in_this_method": false}, "notes_on_the_results": {"notes": ["The parameters are for atoms at rest. Velocities are for the γ ray of 73 keV. The splitting has the sign of eQVzz, for the ground level's tabulated quadrupole moment Q of +751 mb (Stone, IAEA, INDC(NDS)-0833, 2021).", "At Ir, a coarser mesh of k-points changes the quadrupole splitting by 0.02 mm/s.", "At Ir the calculation gives a contact hyperfine field of zero.", "By Löwdin's projections in the DFT code, Ir's d orbitals hold 8.14 electrons, and dxy + dx²−y² − (dxz + dyz)/2 − dz² is +0.26, with z along the axis of Vzz. These counts move charge from anions to cations, so they compare only between sites with like neighbours, and to about 0.03 electron. A positive imbalance makes Vzz more positive, but uneven p orbitals, which aren't counted, often outweigh it.", "The isomer shift is against Ir metal, from the density at the nucleus by a straight line that is fitted to the measured shifts of 7 sites. So few sites make the known error itself unsure, and five of them are complex ions, which we calculated in salts of our own choice.", "The remaining notes are on the crystal's structure and ground state.", "The magnetic order is undecided, since the lowest states are too close to rank with confidence. DFT often gives a metal weak moments that the real one lacks, so this one's may not be real."]}, "run_times": {"this_property": ["r²SCAN single point with electric field gradients (8 atoms, 4,096 k-points, spin-polarised): 3.8 min on 16 vCPUs (Intel Xeon).", "r²SCAN single point with electric field gradients on a coarser k-mesh as a check (8 atoms, 1,944 k-points, spin-polarised): 90 s on 16 vCPUs (Intel Xeon).", "r²SCAN single point (8 atoms, 2,366 k-points, spin-polarised): 51 s on 16 vCPUs (AMD EPYC).", "Together these used 99 vCPU-minutes."]}}